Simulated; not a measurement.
{"formula": "La3Ir4Ge4", "space_group": "Immm", "property": "electric field gradients and quadrupole couplings", "method": {"name": "r²SCAN", "program": "dft", "known_error": "These runs use's own PAW data, which differ from the ground state's."}, "notes": ["The gradients are for atoms at rest. Vzz is the tensor's principal value of largest size. A coupling is the size of eQVzz/h, for the isotope's tabulated quadrupole moment Q (Stone, IAEA, INDC(NDS)-0833, 2021). A site's number counts its element's sites in the structure's order.", "Spin–orbit coupling is left out, which can move the gradients at and beside Ir. In our tests it moved some heavy elements' by next to nothing, and Bi's in Bi₂Se₃ by over half.", "At La1, La2, Ge1 and Ge2, a coarser mesh of k-points may change the gradient by up to a quarter, or by 0.04 × 10²¹ V/m² where it is small."], "values": {"sites": {"La1": {"Vzz_1e21_V_per_m2": -3.25, "asymmetry": 0.48, "isotope": "139La", "quadrupole_coupling_size_MHz": 16.2, "highest_NQR_line_MHz": 3.39}, "La2": {"Vzz_1e21_V_per_m2": -5.65, "asymmetry": 0.52, "isotope": "139La", "quadrupole_coupling_size_MHz": 28.1, "highest_NQR_line_MHz": 5.86}, "Ir1": {"Vzz_1e21_V_per_m2": 11.9, "asymmetry": 0.23, "Vzz_axis": "along c", "isotope": "191Ir", "quadrupole_coupling_size_MHz": 234, "highest_NQR_line_MHz": 118}, "Ir2": {"Vzz_1e21_V_per_m2": 41.0, "asymmetry": 0.08, "Vzz_axis": "along a", "isotope": "191Ir", "quadrupole_coupling_size_MHz": 810, "highest_NQR_line_MHz": 405}, "Ge1": {"Vzz_1e21_V_per_m2": -5.53, "asymmetry": 0.7, "isotope": "73Ge", "quadrupole_coupling_size_MHz": 26.2, "highest_NQR_line_MHz": 4.19}, "Ge2": {"Vzz_1e21_V_per_m2": -5.05, "asymmetry": 0.17, "isotope": "73Ge", "quadrupole_coupling_size_MHz": 23.9, "highest_NQR_line_MHz": 3.98}}}, "structure": {"cell": {"a": 4.202, "b": 4.241, "c": 25.372}, "sites": [["La", "2a", 0, 0, 0], ["La", "4j", 0.5, 0, 0.3554], ["Ir", "4i", 0, 0, 0.2496], ["Ir", "4j", 0.5, 0, 0.1001], ["Ge", "4i", 0, 0, 0.4505], ["Ge", "4j", 0.5, 0, 0.1979]], "relaxed_in": "r²SCAN", "starting_structure": "a calculated one, made by putting other elements into a structure from the Materials Project or the Crystallography Open Database and relaxing it with the learned potential PET-OMat"}, "ground_state": {"method": "r²SCAN", "program": "dft", "energy_above_hull_meV_per_atom": 0, "magnetic_order": "none"}, "notes_on_the_results": {"notes": ["By Löwdin's projections in the DFT code, Ir1's d orbitals hold 8.08 electrons, and dxy + dx²−y² − (dxz + dyz)/2 − dz² is −0.20, with z along the axis of Vzz; Ir2's d orbitals hold 8.15 electrons, and dxy + dx²−y² − (dxz + dyz)/2 − dz² is −0.16, with z along the axis of Vzz. These counts move charge from anions to cations, so they compare only between sites with like neighbours, and to about 0.03 electron. A positive imbalance makes Vzz more positive, but uneven p orbitals, which aren't counted, often outweigh it.", "The gradient at Ir1 and Ir2 is less sure than the known error says."]}, "run_times": {"this_property": ["r²SCAN single point with electric field gradients (11 atoms, 880 k-points): 4.0 min on 4 vCPUs (Intel Xeon).", "r²SCAN single point with electric field gradients on a coarser k-mesh as a check (11 atoms, 400 k-points): 55 s on 4 vCPUs (Intel Xeon).", "r²SCAN single point (11 atoms, 400 k-points): 49 s on 4 vCPUs (AMD EPYC).", "Together these used 23 vCPU-minutes."]}}